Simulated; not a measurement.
{"formula": "Na2SrPuBr8", "space_group": "P2/m", "property": "band gap", "method": {"name": "HSE06, without phonons or spin–orbit coupling", "program": "dft", "known_error": "We have no test on such magnets, and in our tests on four magnetic dioxides of actinides HSE06 missed the measured gap by 0.3 eV on average."}, "notes": ["Whether the gap is direct is judged in the zone of the magnetic cell, which is twice as large as the crystal's primitive cell and folds its bands.", "Spin–orbit coupling, which is left out, splits a partly filled f shell, and may change this gap markedly.", "The remaining notes are on the crystal's structure and ground state.", "A partly filled 5f shell has several states in r²SCAN, and a calculation can end in one that is up to 0.1 eV per atom above the lowest, with another gap and another ranking of the magnetic orders.", "r²SCAN puts the filled 5f levels of plutonium too high and the empty ones too low, so the real gap may be much wider than r²SCAN's, as it was by 1.5 to 2 eV in our tests of three dioxides.", "r²SCAN+rVV10 can choose the wrong magnetic order, or give one to a crystal that really has none."], "caution": "The crystal's structure or ground state is in some doubt; see the notes after the results.", "structure": {"cell": {"a": 6.653, "b": 8.778, "c": 6.84, "beta": 91.88}, "sites": [["Na", "2i", 0, 0.2411, 0], ["Sr", "1g", 0.5, 0, 0.5], ["Pu", "1h", 0.5, 0.5, 0.5], ["Br", "2m", 0.2422, 0, 0.1465], ["Br", "2n", 0.2526, 0.5, 0.1699], ["Br", "4o", 0.2556, 0.2763, 0.6508]], "relaxed_in": "r²SCAN+rVV10", "starting_structure": "a calculated one from the Alexandria database"}, "values": {"band_gap_eV": 1.32, "gap_type": "indirect", "least_direct_gap_eV": 1.37, "band_gap_with_spin_orbit_eV": null}, "ground_state": {"method": "r²SCAN+rVV10", "program": "dft", "energy_above_hull_meV_per_atom": 51, "band_gap_eV": 0.45, "band_gap_with_spin_orbit_eV": 0.59, "magnetic_order": "antiferromagnetic", "kind_of_order_is_decided_in_this_method": false}, "notes_on_the_results": {"notes": ["HSE06 with spin–orbit coupling isn't set up here for magnets. The change that the coupling makes in r²SCAN+rVV10 would leave a gap of 1.46 eV, but what it does to this partly filled shell there needn't hold in HSE06.", "The remaining notes are on the crystal's structure and ground state.", "The ground state's moments on plutonium are the spins alone, without the orbital moments that spin–orbit coupling brings. The real moments on plutonium, and their order, may be quite different, or they may vanish.", "The magnetic order is undecided, since the orders that were compared may have ended in different structures or states.", "Against the structure on which the magnetic orders were first compared, the lowest one's relaxation strains the crystal by up to 2.0% and shifts atoms by up to 0.07 Å."]}, "run_times": {"this_property": ["HSE06 single point with band energies, 2 runs (24 atoms, 12 k-points, bands at 8 k-points, spin-polarised): 17 to 23 min each on 32 vCPUs (Intel Xeon).", "PBEsol+U single point, 2 runs (24 atoms, 6 k-points, spin-polarised): 61 s to 2.3 min each on 4 vCPUs (Intel Xeon).", "PBEsol+U search for the lowest filling of the orbitals (24 atoms, 6 k-points, spin-polarised, light settings): 9.0 min on 4 vCPUs (Intel Xeon).", "Together these used 22 vCPU-hours."]}}